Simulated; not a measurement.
{"formula": "Mn3GeO6", "space_group": "R3", "property": "band gap", "method": {"name": "HSE06, without phonons or spin–orbit coupling", "program": "dft", "known_error": "In our tests on 44 magnetic insulators of 3d metals, HSE06 missed the measured gap, mostly an edge of absorption, by 0.7 eV on average, and was usually too wide."}, "notes": ["The least direct gap is taken within one spin.", "HSE06's band edges were sought on its k-mesh, at points where the ground state's bands lie at or near their edges, and where its own levels pointed to a narrower gap. So a place that symmetry doesn't fix is usually taken from those bands, and is only rough.", "Coordinates of k are in the reciprocal axes of the conventional cell.", "The remaining notes are on the crystal's structure and ground state.", "r²SCAN+U can choose the wrong magnetic order, or give one to a crystal that really has none."], "values": {"band_gap_eV": 2.11, "gap_type": "indirect", "valence_top_at": "zone-boundary point k = (0.5, 0, 0.5)", "conduction_bottom_at": "near k = (0.47, −0.28, 0.88)", "least_direct_gap_eV": 2.25, "least_direct_gap_at": "near k = (0.52, −0.06, 0.54)", "sizes_of_the_largest_moments_within_atomic_spheres_μB": {"Mn": 4.14}}, "structure": {"cell": {"a": 5.023, "c": 14.259}, "sites": [["Mn", "3a", 0, 0, 0], ["Mn", "3a", 0, 0, 0.2052], ["Mn", "3a", 0, 0, 0.4805], ["Ge", "3a", 0, 0, 0.6836], ["O", "9b", 0.0159, 0.6316, 0.2657], ["O", "9b", 0.0429, 0.3437, 0.7487]], "relaxed_in": "r²SCAN+U (U = 1.7 eV on Mn)", "starting_structure": "a calculated one from the Alexandria database"}, "ground_state": {"method": "r²SCAN+U", "program": "dft", "energy_above_hull_meV_per_atom": 25, "band_gap_eV": 1.21, "magnetic_order": "ferrimagnetic"}, "notes_on_the_results": {"notes": ["Both edges belong to the majority spin."]}, "run_times": {"this_property": ["HSE06 single point with band energies (10 atoms, 4×4×4 k-mesh, bands at 3 k-points, spin-polarised): 30 s on 16 vCPUs (AMD EPYC)."]}}